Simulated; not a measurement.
{"formula": "BaSiO3", "space_group": "C2/c", "property": "large polarons", "method": {"name": "r²SCAN, by Fröhlich's model and Feynman's solution of it, from the band masses, the Born charges and the vibrations at Γ", "program": "dft", "known_error": "In our tests on six simple semiconductors and halides, the electrons' coupling lay within 20% of the value that follows from measurements in five (listed by Devreese, arXiv:cond-mat/0004497) and was half of it in CuCl (whose measured phonon we took from memory), and holes, edges of d or f bands and compounds of Pb, Bi or Po weren't tested."}, "notes": ["Masses are in electron masses, at the polar phonons' energy from each band edge, and α is the Fröhlich coupling. The model leaves out short-range forces, which can trap a carrier whatever its α.", "Here k is in the reciprocal vectors of the cell that is given.", "The remaining notes are on the crystal's structure and ground state.", "The gap in r²SCAN is typically 20 to 30% too narrow, by our tests."], "values": {"electron_frohlich_coupling": 2.98, "electron_polaron_binding_meV": 147, "electron_polaron_mass_m_e": 0.91, "hole_frohlich_coupling": 15.4, "hole_polaron_binding_meV": null, "hole_polaron_mass_m_e": null, "mean_longitudinal_polar_phonon_meV": 47}, "structure": {"cell": {"a": 12.977, "b": 7.513, "c": 11.343, "beta": 111.82}, "sites": [["Ba", "4c", 0.25, 0.25, 0], ["Ba", "8f", 0.0879, 0.2376, 0.4991], ["Si", "4e", 0, 0.8208, 0.25], ["Si", "8f", 0.1188, 0.463, 0.2466], ["O", "4e", 0, 0.3796, 0.25], ["O", "8f", 0.0448, 0.0763, 0.8826], ["O", "8f", 0.101, 0.316, 0.748], ["O", "8f", 0.125, 0.4121, 0.1128], ["O", "8f", 0.2145, 0.4122, 0.379]], "relaxed_in": "r²SCAN", "starting_structure": "a calculated one from the Alexandria database"}, "ground_state": {"method": "r²SCAN", "program": "dft", "energy_above_hull_meV_per_atom": 0, "magnetic_order": "none"}, "notes_on_the_results": {"notes": ["ε∞ is 2.70 and ε₀ is 7.70, and 1/ε∞ − 1/ε₀, as a mean over directions, is 0.241. The longitudinal polar modes that screen most lie between 23 and 132 meV. One mean stands for them only roughly.", "Electrons, at Γ: the conductivity mass is 0.48, and α uses ⟨√m⟩² = 0.48. Summed over the polar modes, α is 2.98, and with a mean phonon of 47 meV the length √(ħ/2mω) is 13.0 Å. The polaron is bound by 147 meV, and its mass is 0.91.", "Holes, at a point near k = (0, 0.4, 0): the conductivity mass is 12, and α uses ⟨√m⟩² = 12. Summed over the polar modes, α is 15.42, and with a mean phonon of 47 meV the length √(ħ/2mω) is 2.6 Å. The polaron is bound by 1310 meV, and its mass is 14000. With the band's anisotropy, the coupling adds to the polaron's mass, to first order, as α = 18.00 would in a round band. By direction and band, the masses run from about 4.2 to 41 or more, so one mass stands for them only roughly. The polaron's binding and mass count as no value, since so strongly coupled a carrier may well trap itself and hop, which a large polaron's model doesn't describe. At Γ the valence bands are within 0.03 eV of this edge, so these carriers' values are rough.", "Each band within 0.12 eV of an edge is calculated out to 0.4 Å⁻¹ from it, and interpolated smoothly between the calculated directions. The conductivity mass is from the carriers' mean squared speed in those bands, by Boltzmann's weights. Their kT is set to two fifths of the phonons' energy, so that a parabolic band's current would be carried at that energy.", "For the coupling and the range of masses, a band is taken as a parabola in each direction, which understates α and the polaron's mass where it flattens further out. Where it doesn't reach the phonons' energy, the parabola is fitted where it comes nearest to that, and is rough. In the coupling, a split-off band counts by its Boltzmann factor at 300 K, or is left out if it's over 0.04 eV away and flat in some direction. A polaron's mass is the conductivity mass times the factor that Feynman's whole solution gives for the ellipsoid that best fits its band."]}, "run_times": {"this_property": ["r²SCAN DFPT Γ-point phonons, permittivity and Born charges with their ground state (30 atoms, 18 k-points, further k-points of its own for the field's response): 67 s on 16 vCPUs (AMD EPYC).", "r²SCAN single point with band energies, 2 runs (30 atoms, 18 k-points): 26 s (bands at 105 k-points) and 30 s (bands at 196 k-points) on 16 vCPUs (AMD EPYC).", "Together these used 33 vCPU-minutes."]}}